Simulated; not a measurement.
{"formula": "Li2AlVO4", "space_group": "P-1", "property": "orbital make-up of the electronic states", "method": {"name": "r²SCAN+U (U = 1 eV on V), with Löwdin's projections of the states", "program": "our DFT code", "known_error": "In our tests on eleven compounds of Cr to Ni, VASP's U, which acts on other orbitals than our DFT code's, gave the d states 1 to 9 points more of the valence edge, in one made the lowest empty state another band's, and moved the d states' centre up by up to 0.4 eV and the anion's p down by up to 0.6 in the five where those were compared, while another choice of orbitals often changes a share by 10 to 60% of itself."}, "notes": ["Our DFT code projects the states on free atoms' orbitals, made orthogonal by Löwdin's method, and our own script averages over energy, so counts and shares are approximate.", "A shell's centre is the mean energy of the middle 80% of its filled states, over all its element's atoms, and its marks are the means around their 10% and 90% points. Its count includes its share of the bonds, so a formally empty shell has one too.", "What a shell has below the lowest energy that is counted, as in the 2s bands of N, O and F, is left out, so its count can be short.", "Energies are from the valence-band top, and states are counted down to −12 eV. A shell may have gaps between its marks, so its centre is a mean and needn't be a level. Weight in a distant band can pull a mark far out, and the centre too.", "The U lowers the filled states of the shell that it acts on and raises the empty ones, so these figures depend on its size.", "The shares of the highest filled and the lowest empty state are means over any states that are degenerate with them. Those within 0.3 eV can differ, since a flatter band nearby can outweigh that state.", "The rest of the states lies in shells that aren't named, such as most elements' outer s, or in no orbital, as between the atoms. Most metals' empty p shells aren't projected on, so their neighbours' counts and shares take in part of that weight.", "The remaining notes are on the crystal's structure and ground state.", "In our tests on oxides, the gap in r²SCAN with a U missed measured ones by 0.5 eV on average, and was about as often too wide as too narrow.", "r²SCAN+U can choose the wrong magnetic order, or give one to a crystal that really has none."], "caution": "The crystal's structure or ground state is in some doubt; see the notes after the results.", "structure": {"cell": {"a": 5.025, "b": 5.803, "c": 7.549, "alpha": 79.53, "beta": 71.53, "gamma": 89.58}, "sites": [["Li", "2i", 0.4964, 0.2367, 0.007], ["Li", "2i", 0.4988, 0.5984, 0.6663], ["Li", "2i", 0.5012, 0.0805, 0.6679], ["Al", "1a", 0, 0, 0], ["Al", "2i", 0.0035, 0.8405, 0.6672], ["V", "1c", 0, 0.5, 0], ["V", "2i", 0.0012, 0.6633, 0.3354], ["O", "2i", 0.215, 0.1155, 0.5028], ["O", "2i", 0.2178, 0.9633, 0.1689], ["O", "2i", 0.2207, 0.8051, 0.8358], ["O", "2i", 0.2216, 0.2794, 0.8447], ["O", "2i", 0.222, 0.4392, 0.1803], ["O", "2i", 0.2295, 0.636, 0.5116]], "relaxed_in": "r²SCAN+U (U = 1 eV on V)", "starting_structure": "a calculated one from the Materials Project"}, "values": {"filled_shells": {"Al 3p": {"electrons_per_atom": 0.6, "centre_eV": -5.69, "lower_mark_eV": -6.6, "upper_mark_eV": -3.8}, "V 3d": {"electrons_per_atom": 3.2, "centre_eV": -2.38, "lower_mark_eV": -6.2, "upper_mark_eV": -0.1}, "O 2p": {"electrons_per_atom": 5.2, "centre_eV": -4.28, "lower_mark_eV": -6.5, "upper_mark_eV": -2.7}}, "shares_within_0.3_eV_of_the_valence_band_top_percent": {"V 3d": 78, "O 2p": 20, "Al 3p": 1, "the rest": 2}, "shares_within_0.3_eV_of_the_conduction_band_bottom_percent": {"V 3d": 85, "O 2p": 13, "the rest": 2}, "shares_of_the_highest_filled_state_percent": {"V 3d": 75, "O 2p": 23, "Al 3p": 1, "the rest": 1}, "shares_of_the_lowest_empty_state_percent": {"V 3d": 84, "O 2p": 12, "the rest": 4}}, "ground_state": {"method": "r²SCAN+U", "program": "our DFT code", "energy_above_hull_meV_per_atom": 19, "magnetic_order": "antiferromagnetic"}, "notes_on_the_results": {"notes": ["The remaining notes are on the crystal's structure and ground state.", "The electrons with a U may settle in several states, and this is the lowest that a search found in this cell."]}, "run_times": {"this_property": ["Our DFT code, r²SCAN+U single point with density of states (48 atoms, 4×4×4 k-mesh, 8×8×8 k-mesh for the density of states, spin-polarised): 5.3 min on 16 vCPUs (Intel Xeon)."]}}